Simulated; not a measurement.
{"property": "capture of carriers at a defect's level", "host": "β-Ga₂O₃", "formula": "Ga2O3", "space_group": "C2/m", "defect": "an interstitial O next to an interstitial O", "symbol": "O_i–O_i", "level": "(0/-1)", "method": "Every value is calculated by DFT, and not measured, in our plane-wave PAW DFT code. Each is under its method's name: the screened hybrid HSE06; DD-r²SCAN, which is r²SCAN with a share of 1/ε∞ = 0.265 of unscreened exact exchange; the middle-range hybrid HISS; or plain r²SCAN, whose gap is too narrow. The cell has 170 sites, on r²SCAN's lattice, with one mean-value k-point and smooth cutoffs centred on 510 eV (HSE06 and HISS) and 540 eV (DD-r²SCAN and r²SCAN). Each charge's start came from a search of many sites, shapes and spins in r²SCAN and HSE06, on an earlier build. HSE06 relaxed those starts. To find two states that a downhill path joins, one charge's structure is then given the other charge and relaxed. Each method relaxed both states at those spins, and followed each along the line through the minima, with closed shells kept unpolarised. Lower electronic states were searched for at both minima's structures, and not at the other points. The points take a looser SCF tolerance than the default, which moved a test's energy by under 0.2 meV. Where the carrier leaves its orbital on the defect, the difference of the two curves is extended as a straight line. Levels have Kumagai and Oba's correction (Phys. Rev. B 89, 195205), and count from that method's own band edges. The ions beyond the cell are added, as a second vibration that a point charge displaces, to the relaxation energies, Huang–Rhys factors, light, barriers and cross-sections. Cross-sections follow Alkauskas, Yan and Van de Walle (Phys. Rev. B 90, 075202), on each method's anharmonic curves. All take HSE06's electron–phonon coupling with the bands within 26 meV of the edge, uncorrected for the cell's charge, and a point charge's Sommerfeld factor at HSE06's harmonic mean mass. That analysis is by our own code. There is no spin–orbit coupling, dispersion term, vibrational entropy or narrowing of the gap by vibrations.", "lab_check": {"result": "This kind missed most of the marks that were set before it was compared with measurements. Only its levels passed. The figures are HSE06's, mostly for Si, Ge and GaN, and no gate oxide or silicon nitride was checked.", "levels": "Passed in HSE06 and DD-r²SCAN, and missed in the other two. 55 of 57 were found, and missed by 0.13 eV on average (10% of the gap), and by up to 0.67. DD-r²SCAN's missed by 0.13, HISS's by 0.18 and r²SCAN's by 0.28. Differences within a host missed by 0.14 eV, which is 90% of their mean size, though those over 0.2 eV had the right sign in 93% of pairs. The only three in oxides (Ga₂O₃ and ZnO) were all about 0.4 eV too shallow (34 to 71% of their depth). HSE06's gaps of GaN and AlN are 8% too narrow, and the other hybrids' 5 to 16% too wide. Oxides' gaps may be further off.", "relaxation_energies": "Missed. 20 were too large by 0.17 eV on average (53% of the measured mean), as an offset and not a factor, and the other hybrids' were larger still. In GaN about 0.07 eV of that comes from how the measured ones are defined. Changes within a host were good to 28%, and those over 0.1 eV had the right sign in 96% of pairs. Ten phonon energies were 37% too low, largely as they leave out the ions beyond the cell.", "light": "Missed. All 16 energies were too low, by 0.45 eV on average (17%; DD-r²SCAN's missed by 12% and HISS's by 11%) and by up to 1.3 in ZnO, though changes over 0.2 eV within a host all had the right sign. Ten widths in GaN were within 11% on average, but their order was unreliable.", "cross_sections": "Missed badly. 30 of 44 got a value. The 16 that release under three times their relaxation energy were off by a median factor of 10, and by up to 10⁵. The other 14 were off by a median factor of about 6,000, and by up to 10¹⁰ or more, nearly all too low, as were all 7 at attractive centres.", "barriers": "Missed. The cross-sections' own had a value for only 11, which missed by 0.02 eV on average, or as much as their size. Of the 16 classical barriers on the curves, 8 were under 0.1 eV, and the rest were 0.12 to 2.3 eV. So a high barrier or a small cross-section here doesn't show that the real capture is slow."}, "known_error": "A random sample, of 69 levels of 25 defects, was repeated in HSE06 in a cell about twice as large, at one k-point. In gaps over 2 eV the levels moved by 0.3% of the gap on average, the relaxation energies by 1.5% of their mean and the barriers by 5% of theirs. In narrower gaps those were 1.3%, 7% and 27%, the last mostly in a few cases. Cross-sections typically moved under twofold, but at worst by over 10⁵ (in Ge). By the later, fuller set of those repeats, about one in nine distances between the minima, and one in seven Huang–Rhys factors, moved by 10% or more. Searching 26 crossings in all coordinates changed their barriers by about 20% of their mean, and lowered 5 by over 0.1 eV. In a small cell, VASP's HSE06 repeated 172 sums of the two relaxation energies to 0.3% of their mean in the wider gaps, and to 0.5% in the narrower. In one more it ended in another electronic state, and was 55% higher. A barrier that rests on an extended curve is rough. Searching 61 defects again, with three times the random moves, found a lower state at 7 of their 183 stable charges (4%).", "definitions": "Q is the mass-weighted distance along the straight line from the higher charge's minimum (x = 0) to the lower's (x = 1). A charge's relaxation energy is its energy at the other's structure above its own minimum. Its phonon energy is from the cell's curvature along Q about that minimum, and its Huang–Rhys factor counts the phonons in its relaxation. A barrier on the curves is the least classical energy at which the two states meet, with the carrier at its band's edge. Tunnelling or a crossing off the line can make a real activation energy far lower, and a repulsive centre's field adds to it. Marcus's is (released − λ)²/4λ, for the mean relaxation energy λ, where the two are within twofold. A capture is inverted if it releases more than the final charge's relaxation energy. Light's energies are vertical ones, between the level and that band's edge. They're given where they lie in the gap and both charges keep the carrier on the defect, and don't show that it glows. A width is at half height, for a Gaussian. It takes one vibration along the line for all those in the cell, and so is narrower than they would give wherever soft and stiff ones both take part. A cross-section is for direct capture by many phonons alone, into one final structure, and is the coefficient over √(3kT/m), with the density-of-states mass. It leaves out capture through excited or hydrogen-like states, other vibrations, Auger capture and light, so a real one can be far larger. The carrier is taken to be in its band, though many oxides trap holes by themselves. A host's atom between the sites, with an empty site beside it, has sometimes just swung aside by about 1 Å, with its bonds whole. A small v is a vacancy.", "notes_with_values_in_HSE06_unless_they_name_another_method": ["In this host HSE06 traps a hole with no defect, about 0.24 eV from its band's edge. So a defect binds one only by as much as its level is deeper than that.", "Some of these results are doubtful; see the notes after them."], "band_gap_eV": {"HSE06": 4.21, "DD-r²SCAN": 5.54, "HISS": 5.39, "r²SCAN": 3.02}, "level_above_valence_band_eV": {"HSE06": 1.11, "DD-r²SCAN": 1.57, "HISS": 1.5, "r²SCAN": 0.54}, "distance_between_the_minima_u½Å": {"HSE06": 2.73, "DD-r²SCAN": 2.75, "HISS": 2.86, "r²SCAN": 2.43}, "longest_move_of_an_atom_Å": {"HSE06": 0.14, "DD-r²SCAN": 0.14, "HISS": 0.14, "r²SCAN": 0.13}, "part_of_each_relaxation_energy_from_ions_beyond_the_cell_eV": 0.3, "states": [{"charge": 0, "net_spin_μB": 0, "structure_in_HSE06": "One O lies between the sites, with 1 O at 1.22 Å and 1 Ga at 2.09 Å. One O lies between the sites, with 1 O at 1.22 Å and 1 Ga at 2.09 Å. Those two atoms are 1.22 Å apart.", "relaxation_energy_eV": {"HSE06": 1.06, "DD-r²SCAN": 1.17, "HISS": 1.29, "r²SCAN": 0.73}, "phonon_energy_meV": {"HSE06": 30, "DD-r²SCAN": 32, "HISS": 33, "r²SCAN": 27}, "Huang_Rhys_factor": {"HSE06": 29.0, "DD-r²SCAN": 31.0, "HISS": 34.0, "r²SCAN": 20.0}}, {"charge": -1, "net_spin_μB": 1, "structure_in_HSE06": "One O lies between the sites, with 1 O at 1.29 Å and 1 Ga at 1.96 Å. One O lies between the sites, with 1 O at 1.29 Å and 1 Ga at 1.96 Å. Those two atoms are 1.29 Å apart.", "relaxation_energy_eV": {"HSE06": 1.3, "DD-r²SCAN": 1.41, "HISS": 1.53, "r²SCAN": 1.0}, "phonon_energy_meV": {"HSE06": 34, "DD-r²SCAN": 36, "HISS": 36, "r²SCAN": 32}, "Huang_Rhys_factor": {"HSE06": 33.0, "DD-r²SCAN": 35.0, "HISS": 38.0, "r²SCAN": 26.0}}], "electron_capture": {"reaction": "O_i–O_i(0) + e⁻ → O_i–O_i(-1)", "centre": "neutral", "energy_released_eV": {"HSE06": 3.1, "DD-r²SCAN": 3.97, "HISS": 3.89, "r²SCAN": 2.48}, "barrier_rests_on_an_extended_curve_in": "DD-r²SCAN and HISS", "Marcus's_barrier_eV": {"HSE06": 0.77, "DD-r²SCAN": 1.4, "HISS": 1.08, "r²SCAN": 0.75}, "emitted_light_eV": {"HSE06": 1.79, "DD-r²SCAN": 2.56, "HISS": 2.36, "r²SCAN": 1.48}, "its_width_at_0_K_eV": {"HSE06": 0.58, "DD-r²SCAN": 0.6, "HISS": 0.62, "r²SCAN": 0.52}, "absorbed_light_that_frees_the_carrier_eV": {"HSE06": 4.16, "DD-r²SCAN": 5.14, "HISS": 5.18}, "doubts_on_the_cross_section": "With the coupling at O_i–O_i(0) instead, HSE06 gives 9.2e-23 cm².", "direct_multiphonon_cross_section_at_300_K_cm²": {"HSE06": 3e-21, "DD-r²SCAN": "under 1e-24", "HISS": 3.9e-24, "r²SCAN": 3.3e-20}, "in_HSE06": {"coupling_eV_per_u½Å": 0.016, "coupling_taken_at": "O_i–O_i(-1)", "Sommerfeld_factor_at_300_K": 1.0, "coefficient_at_300_K_cm³_per_s": 6.8e-14, "cross_section_cm²": {"150 K": 1.4e-22, "450 K": 4.3e-20}, "its_activation_energy_near_300_K_eV": 0.16}}, "hole_capture": {"reaction": "O_i–O_i(-1) + h⁺ → O_i–O_i(0)", "centre": "attractive", "energy_released_eV": {"HSE06": 1.11, "DD-r²SCAN": 1.57, "HISS": 1.5, "r²SCAN": 0.54}, "barrier_on_the_curves_eV": {"HSE06": 0.0, "DD-r²SCAN": 0.05, "HISS": 0.01, "r²SCAN": 0.02}, "Marcus's_barrier_eV": {"HSE06": 0.0, "DD-r²SCAN": 0.02, "HISS": 0.0, "r²SCAN": 0.03}, "emitted_light_eV": {"HSE06": 0.05, "DD-r²SCAN": 0.4, "HISS": 0.21}, "absorbed_light_that_frees_the_carrier_eV": {"HSE06": 2.41, "DD-r²SCAN": 2.98, "HISS": 3.03, "r²SCAN": 1.54}, "doubts_on_the_cross_section": "A value over 1.1e-14 cm² passes what s-wave scattering allows at 300 K, so it only shows that the capture is very fast.", "direct_multiphonon_cross_section_at_300_K_cm²": {"HSE06": 6.8e-14, "DD-r²SCAN": 2.2e-14, "HISS": 5.4e-14, "r²SCAN": 3.8e-14}, "its_range_among_the_hybrids_in_decades": 0.5, "in_HSE06": {"coupling_eV_per_u½Å": 0.0082, "coupling_taken_at": "O_i–O_i(0)", "Sommerfeld_factor_at_300_K": 28.0, "coefficient_at_300_K_cm³_per_s": 4.1e-07, "cross_section_cm²": {"150 K": 1.5e-13, "450 K": 4.1e-14}, "its_activation_energy_near_300_K_eV": -0.03}}, "agreement_between_methods": {"the_level_lies": {"in the gap's lower half": "HSE06, DD-r²SCAN, HISS and r²SCAN"}, "the_lower_barrier_on_the_curves_is": {"the hole's": "HSE06, DD-r²SCAN, HISS and r²SCAN"}, "the_electron's_capture_is": {"inverted": "HSE06, DD-r²SCAN, HISS and r²SCAN"}, "the_hole's_capture_is": {"inverted": "HSE06, DD-r²SCAN and HISS", "not inverted": "r²SCAN"}, "range_of_λ_among_the_hybrids_as_percent_of_its_mean": 18}, "atoms_in_HSE06": {"orbital_that_takes_the_carrier": "By Löwdin's projections at x = 0.5 and one k-point, which can make like atoms differ, it has 35% on O2 (mostly p), 35% on O1 (mostly p), 7% on O3 (mostly p) and 7% on O4 (mostly p), and 1% on the half of the atoms that is furthest from the defect.", "bonds_and_near_distances_that_change_most_Å_from_0_to_-1": ["O6–Ga6 2.433 → 2.307", "O5–Ga5 2.432 → 2.306", "Ga2–O1 2.086 → 1.965", "Ga1–O2 2.086 → 1.965", "O4–Ga4 2.092 → 1.978", "O3–Ga3 2.092 → 1.978"], "columns": "atom | place at x = 0, in Å from the defect's middle | move to x = 1, in Å | moments at x = 0 and 1, in μB | Bader charges likewise", "nearest_atoms": ["O1 | -0.25 -0.33 -0.44 | 0.00 0.02 -0.06 | 0.00 0.43 | -0.19 -0.42", "O2 | 0.25 0.33 0.44 | 0.00 -0.02 0.06 | 0.00 0.43 | -0.19 -0.42", "Ga1 | 1.86 -0.77 1.18 | -0.10 0.02 0.00 | 0.00 0.01 | 2.00 2.01", "Ga2 | -1.86 0.77 -1.18 | 0.10 -0.02 0.00 | 0.00 0.01 | 2.00 2.01", "O3 | 0.34 -0.76 2.42 | -0.01 -0.07 0.13 | 0.00 0.03 | -1.27 -1.33", "O4 | -0.34 0.76 -2.42 | 0.01 0.07 -0.13 | 0.00 0.03 | -1.27 -1.33", "O5 | 1.98 -0.84 -0.70 | 0.04 0.01 -0.01 | 0.00 0.00 | -1.33 -1.33", "O6 | -1.98 0.84 0.70 | -0.04 -0.01 0.01 | 0.00 0.00 | -1.33 -1.33", "O7 | -1.29 -2.23 0.62 | 0.00 -0.06 0.05 | 0.00 0.01 | -1.29 -1.33", "O8 | 1.29 2.23 -0.62 | 0.00 0.06 -0.05 | 0.00 0.01 | -1.29 -1.33", "Ga3 | 0.17 -2.27 3.85 | -0.01 0.00 0.04 | 0.00 0.00 | 2.05 2.05", "Ga4 | -0.17 2.28 -3.85 | 0.01 0.00 -0.04 | 0.00 0.00 | 2.05 2.05", "Ga5 | 4.36 -0.80 -1.17 | -0.08 0.01 0.01 | 0.00 0.00 | 2.00 2.00", "Ga6 | -4.36 0.80 1.17 | 0.08 -0.01 -0.01 | 0.00 0.00 | 2.00 2.00"]}, "curves_in_HSE06": {"columns": "x | Q in u½Å | the cell's energy in eV above its own minimum, of O_i–O_i(0) | of O_i–O_i(-1). Brackets mark a point that the curve leaves out, as one charge's electrons are changing their state there or before it, and a dash one that wasn't obtained.", "points": ["-1.78 | -4.85 | 2.595 | (6.007)", "-1.30 | -3.56 | 1.399 | (4.748)", "-0.86 | -2.33 | 0.601 | 3.306", "-0.42 | -1.14 | 0.143 | 1.982", "0.00 | 0.00 | 0.000 | 1.005", "0.25 | 0.68 | 0.050 | 0.572", "0.50 | 1.36 | 0.198 | 0.257", "0.75 | 2.05 | 0.439 | 0.065", "1.00 | 2.73 | 0.765 | 0.000", "1.37 | 3.73 | 1.365 | 0.144", "1.75 | 4.77 | (2.069) | 0.605", "2.13 | 5.82 | (2.854) | 1.402", "2.54 | 6.92 | – | 2.590"]}, "host_crystal": {"primitive_cell_Å": ["0.0000 3.0398 0.0000", "-1.3888 0.0000 5.6410", "6.1283 -1.5199 0.0022"], "supercell_matrix": [[-2, -2, -1], [-4, 1, 0], [1, -1, -2]], "nearest_image_Å": 12.6, "means_over_directions_in_r²SCAN": {"optical_permittivity": 3.78, "static_permittivity": 11.0, "mean_longitudinal_optical_phonon_meV": 80}, "masses_of_one_band_and_valley_in_HSE06": {"electron": {"density_of_states": 0.27, "harmonic_mean": 0.27}, "hole": {"density_of_states": 3.7, "harmonic_mean": 3.6}}}, "notes_on_the_results": {"notes_with_values_in_HSE06_unless_they_name_another_method": ["This O_i–O_i(0) lies 2.13 eV above the lowest that was found at that charge, and so is metastable. The level between the two charges' lowest states is at 3.24 eV from the valence band's edge.", "At its own structure O_i–O_i(0) has a lower electronic state than the one whose values are given: by 0.35 eV in HSE06 (net spin 2 μB), 0.60 eV in DD-r²SCAN (net spin 2 μB), 0.59 eV in HISS (net spin 2 μB) and 0.13 eV in r²SCAN (net spin 2 μB).", "At the other charge's structure O_i–O_i(0) has a lower electronic state than the one whose values are given: by 0.35 eV in HSE06 (net spin 2 μB), 0.55 eV in DD-r²SCAN (net spin 2 μB), 0.52 eV in HISS (net spin 2 μB) and 0.22 eV in r²SCAN (net spin 2 μB).", "O_i–O_i(-1) is never the lowest charge (a negative U), by at least 0.35 eV: 0 and -2 are equal at 2.90 eV from the valence band's edge.", "In HSE06 and r²SCAN O_i–O_i(-1) changes its electronic state on the way to the conduction band, probably as its remaining hole hops to the carrier's atom. Its curve is extended from before that change."]}, "run_times": ["HSE06 relaxation and search for lower electronic states in our DFT code, 4 runs (172 atoms): 22 to 56 s each on one H100.", "HSE06 in our DFT code: both charges' relaxations, the points of both curves, and the searches for lower electronic states (172 atoms): 361 s on one H100.", "HSE06 relaxation of the perfect supercell, and band edges in the primitive cell, in our DFT code (170 atoms): 19 s on one H200.", "HSE06 electron–phonon couplings with the band edges in our DFT code (172 atoms): 163 s on one H100.", "DD-r²SCAN in our DFT code: both charges' relaxations, the points of both curves, and the searches for lower electronic states (172 atoms): 441 s on one H100.", "DD-r²SCAN relaxation of the perfect supercell, and band edges in the primitive cell, in our DFT code (170 atoms): 17 s on one H200.", "HISS in our DFT code: both charges' relaxations, the points of both curves, and the searches for lower electronic states (172 atoms): 501 s on one H100.", "HISS relaxation of the perfect supercell, and band edges in the primitive cell, in our DFT code (170 atoms): 51 s on one H200.", "r²SCAN in our DFT code: both charges' relaxations, the points of both curves, and the searches for lower electronic states (172 atoms): 1,222 s on 32 vCPUs (Intel Xeon 6975P-C).", "r²SCAN relaxation of the perfect supercell, and band edges in the primitive cell, in our DFT code (170 atoms): 20 s on 32 vCPUs (AMD EPYC)."]}